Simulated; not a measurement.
{"formula": "LiZnNbO4", "space_group": "P4_322", "property": "Bader charges", "method": {"name": "r²SCAN, with Bader's analysis of the density", "program": "our DFT code", "known_error": "In our tests on over 100 crystals, our DFT code's and VASP's mean charges of an element differed by 0.01 e in the median, and by about 0.3 e at most, in perchlorates, where our DFT code's match a calculation with all the electrons."}, "notes": ["A Bader charge is not an oxidation state: in a salt it's usually smaller, and in an alloy it also counts how the atoms share the space.", "Our own script averages the atoms' charges, and gives any maximum of the density on a bond between two like atoms of a non-metal or metalloid to those atoms.", "The remaining notes are on the crystal's structure and ground state.", "In a wide-gap oxide of Ti, V, Nb, Ta, Mo or W, the gap in r²SCAN is typically 0 to 15% below the measured edge of absorption, by our tests."], "values": {"mean_charges_e": {"Li": 0.9, "Zn": 1.37, "Nb": 2.84, "O": -1.28}, "mean_basin_volumes_Å3": {"Li": 3.0, "Zn": 10.6, "Nb": 9.0, "O": 13.6}}, "structure": {"cell": {"a": 6.075, "c": 8.356}, "sites": [["Li", "4a", 0, 0.2153, 0], ["Zn", "4c", 0.2589, 0.2589, 0.625], ["Nb", "4b", 0.5, 0.2128, 0], ["O", "8d", 0.0163, 0.2631, 0.2529], ["O", "8d", 0.2657, 0.4816, 0.0159]], "relaxed_in": "r²SCAN", "starting_structure": "a measured one from the Crystallography Open Database"}, "ground_state": {"method": "r²SCAN", "program": "our DFT code", "energy_above_hull_meV_per_atom": 0, "magnetic_order": "none"}, "run_times": {"this_property": ["Our DFT code, r²SCAN single point with Bader charges (28 atoms, 150 k-points): 47 s on 4 vCPUs (AMD EPYC)."]}}